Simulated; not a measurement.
{"formula": "Cr2PdAu6", "space_group": "C2/m", "property": "altermagnetism and spin splitting", "method": {"name": "r²SCAN", "program": "dft", "known_error": "Its classing of a given order agreed with a second analysis for all 137 antiferromagnets in our tests, so it is as sure as the calculated order and structure."}, "notes": ["In the calculated order, spins are opposed in all of the Cr–Cr pairs at 2.91 Å and in none at 4.00 Å. The real crystal's pattern can be another.", "The values leave out spin–orbit coupling.", "The remaining notes are on the crystal's structure and ground state.", "r²SCAN can give a metal moments that are too large, or that the real one lacks, and can choose the wrong order."], "structure": {"cell": {"a": 12.277, "b": 4.004, "c": 6.47, "beta": 109.22}, "sites": [["Cr", "4i", 0.4442, 0, 0.6664], ["Pd", "2a", 0, 0, 0], ["Au", "4i", 0.1058, 0, 0.6671], ["Au", "4i", 0.2196, 0, 0.3358], ["Au", "4i", 0.3382, 0, 0.9987]], "relaxed_in": "r²SCAN", "starting_structure": "a calculated one from the Alexandria database"}, "values": {"is_altermagnet": false, "largest_spin_moment_within_a_sphere_μB": 3.72}, "ground_state": {"method": "r²SCAN", "program": "dft", "energy_above_hull_meV_per_atom": 0, "magnetic_order": "antiferromagnetic"}, "notes_on_the_results": {"notes": ["It isn't an altermagnet, since a translation takes one spin's atoms to the other's, which makes the two spins' bands the same at every k-point. None of the orders that were searched is one."]}}